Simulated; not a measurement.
{"formula": "La3Co2Ga2N3", "space_group": "I4/mmm", "property": "magnetic ground state among collinear orders", "method": {"name": "r²SCAN", "program": "dft", "known_error": "On metals of V to Ni other than oxides and halides in our tests, it told rightly whether a magnet has a net moment or is an antiferromagnet in 82 of 96, made strong magnets' net moments 14% too large on average, and gave moments to 13 of 22 that have no magnetic order. Its competing phases and elements may have used any of our builds. Put on one zero, their energies agreed within 0.13 meV per atom in nine of ten, but about one magnetic run in fifty ended in another state."}, "notes": ["The moments are spins alone, and a site's is that within a sphere whose radius is about 0.4 of its atom's shortest bond.", "A label such as N2 counts that element's sites, in the structure's order.", "Plain r²SCAN's moments in the antiferromagnetic metals that we tested were about right where the measured ones are large, but 1 to 2 μB too high where those are about 2 μB or less. Plain r²SCAN also gives moments, small or large, to many metals that have no magnetic order.", "r²SCAN puts the magnetic metals Cr, Fe and Co too low in energy beside many of their compounds, so this crystal's energy above the hull may be too high."], "caution": "Some of these results are doubtful; see the notes after them.", "structure": {"cell": {"a": 3.86, "c": 22.499}, "sites": [["La", "2a", 0, 0, 0], ["La", "4e", 0, 0, 0.3849], ["Co", "4e", 0, 0, 0.1874], ["Ga", "4d", 0, 0.5, 0.25], ["N", "2b", 0, 0, 0.5], ["N", "4e", 0, 0, 0.1093]], "relaxed_in": "r²SCAN", "starting_structure": "a calculated one from the Alexandria database"}, "values": {"magnetic_order": "antiferromagnetic", "kind_of_order_is_decided_in_this_method": true, "net_moment_μB_per_formula_unit": 0.0, "site_moments_μB": {"Co": [0.65, -0.65], "N2": [0.04, -0.04]}, "list_of_orders": [{"order": "the ground state's order (spins opposed in half of the Co–Co pairs at 3.86 Å, 3/4 at 3.90 Å and none at 8.44 Å)", "energy_meV_per_magnetic_atom": -8.7}, {"order": "spins opposed in none of the Co–Co pairs at 3.86 Å, all at 3.90 Å and none at 8.44 Å (0.5 μB on Co)", "energy_meV_per_magnetic_atom": -4.1}, {"order": "no moments", "energy_meV_per_magnetic_atom": 0}]}, "ground_state": {"method": "r²SCAN", "program": "dft", "energy_above_hull_meV_per_atom": 72}, "notes_on_the_results": {"notes": ["By their coarse meshes of k-points, the list's energies can be several meV off.", "Spins are opposed in half of the Co–Co pairs at 3.86 Å and in 3/4 at 3.92 Å. Only some starts reach its moments, and DFT often gives such a metal moments that the real one lacks, so this one's may not be real.", "This is the lowest state found from 17 collinear starts. The list's distances and energies, per Co, are from rougher runs with fewer k-points, on the structure relaxed from parallel spins. With the two compared states relaxed and with the full k-points, this state lies 10.4 meV per Co below the state without moments."]}}